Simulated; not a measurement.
{"formula": "YAgTe2", "space_group": "C2", "property": "Bader charges", "method": {"name": "r²SCAN+rVV10, with Bader's analysis of the density", "program": "our DFT code", "known_error": "In our tests on over 100 crystals, our DFT code's and VASP's mean charges of an element differed by 0.01 e in the median, and by about 0.3 e at most, in perchlorates, where our DFT code's match a calculation with all the electrons."}, "notes": ["A Bader charge is not an oxidation state: in a salt it's usually smaller, and in an alloy it also counts how the atoms share the space.", "Our own script averages the atoms' charges, and gives any maximum of the density on a bond between two like atoms of a non-metal or metalloid to those atoms.", "The values leave out spin–orbit coupling.", "The remaining notes are on the crystal's structure and ground state.", "r²SCAN+rVV10 puts Cu's and Ag's filled d levels too high, so such a compound's gap is typically 0.6 to 1.1 eV too narrow, and can close."], "values": {"mean_charges_e": {"Ag": 0.18, "Y": 1.86, "Te": -1.02}, "mean_basin_volumes_Å3": {"Ag": 21.8, "Y": 16.2, "Te": 38.9}}, "structure": {"cell": {"a": 13.876, "b": 6.092, "c": 6.1, "beta": 115.98}, "sites": [["Ag", "4c", 0.0936, 0, 0.2446], ["Y", "4c", 0.1212, 0.5959, 0.8726], ["Te", "4c", 0.1231, 0.5515, 0.3707], ["Te", "4c", 0.1326, 0.0897, 0.8336]], "relaxed_in": "r²SCAN+rVV10", "starting_structure": "a calculated one from the Alexandria database"}, "ground_state": {"method": "r²SCAN+rVV10", "program": "our DFT code", "energy_above_hull_meV_per_atom": 60, "magnetic_order": "none"}, "notes_on_the_results": {"notes": ["The remaining notes are on the crystal's structure and ground state.", "Another structure of this formula, one from the Materials Project in space group P-42_1m, lies 58 meV per atom below the crystal."]}, "run_times": {"this_property": ["Our DFT code, r²SCAN+rVV10 single point with Bader charges (8 atoms, 200 k-points): 66 s on 4 vCPUs (Intel Xeon)."]}}